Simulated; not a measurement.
{"formula": "Sb2S3", "space_group": "C2/m", "property": "Seebeck coefficient against doping and temperature", "of": {"carriers": "holes"}, "method": {"name": "Boltzmann equation at a constant relaxation time, on HSE06's bands with spin–orbit coupling, as our own script fitted them to its levels and r²SCAN's", "program": "The DFT code and BoltzTraP2 26.3.1", "known_error": "In our only tests with gaps over 1 eV in r²SCAN, on three oxides and TiCoSb, whose gaps reach 2.2 eV, it fell short of all 14 measured coefficients, typically by a third."}, "notes": ["BoltzTraP2 interpolated the bands from 286 k-points that symmetry leaves distinct, and misses further points near the edges by about 2 meV.", "Each mass is that of one parabolic band with as many holes and the same conductivity or Seebeck coefficient.", "The values without an axis are for grains of all orientations side by side. In so low a symmetry the axes are the conductivity's principal ones, which are found anew at each doping and temperature.", "While one sign of carrier conducts, the coefficient depends on how the relaxation time changes with energy, and not on its length. The second set of values has scattering in proportion to the density of states, which in doped crystals missed measurements by more, nearly always falling short, and sometimes had the wrong sign.", "The highest power factor is sought among the dopings of 10¹⁷ to 10²¹ per cm³ that give the coefficient the carriers' own sign, and leave the Fermi level within 0.5 eV of the gap.", "Doping only moves the Fermi level in the static crystal's bands, which is crude at 10²¹ per cm³. Phonon drag and polarons are left out, and whether the crystal can be so doped or so heated isn't calculated.", "The remaining notes are on the crystal's structure and ground state.", "The gap in r²SCAN+rVV10 is typically 20 to 30% too narrow, by our tests."], "caution": "Some of these results are doubtful; see the notes after them.", "structure": {"cell": {"a": 13.762, "b": 3.805, "c": 11.176, "beta": 80.95}, "sites": [["Sb", "4i", 0.1284, 0, 0.4894], ["Sb", "4i", 0.2847, 0, 0.8319], ["S", "4i", 0.1342, 0, 1.0729], ["S", "4i", 0.2925, 0, 0.3682], ["S", "4i", 0.4263, 0, 0.6556]], "relaxed_in": "r²SCAN+rVV10", "starting_structure": "a guess, made by putting other elements into a known structure and scaling its cell"}, "values": {"net_doping_per_cm3": [1e+18, 1e+19, 1e+20, 1e+21], "seebeck_coefficient_microvolt_per_K": {"300 K": [528, 331, 149, 53], "600 K": [628, 431, 240, 94], "900 K": [689, 492, 297, 127]}, "seebeck_coefficient_with_scattering_by_density_of_states_microvolt_per_K": {"300 K": [477, 282, 101, 23], "600 K": [559, 361, 169, 39], "900 K": [614, 417, 222, 63]}, "seebeck_coefficient_by_axis_microvolt_per_K": {"best conducting": {"300 K": [512, 315, 132, 66], "600 K": [601, 403, 214, 111], "900 K": [664, 467, 319, 142]}, "second": {"300 K": [541, 344, 162, 46], "600 K": [651, 453, 263, 80], "900 K": [712, 514, 274, 114]}, "third": {"300 K": [581, 383, 190, 28], "600 K": [664, 465, 264, 73], "900 K": [696, 498, 298, 111]}}, "conductivity_over_relaxation_time_1e18_per_ohm_m_s": {"300 K": [0.032, 0.32, 3.1, 21], "600 K": [0.027, 0.27, 2.6, 20], "900 K": [0.023, 0.23, 2.2, 18]}, "conductivity_over_relaxation_time_by_axis_1e18_per_ohm_m_s": {"best conducting": {"300 K": [0.056, 0.55, 5.0, 30], "600 K": [0.04, 0.4, 3.7, 29], "900 K": [0.03, 0.3, 2.9, 27]}, "second": {"300 K": [0.031, 0.31, 3.2, 26], "600 K": [0.031, 0.31, 3.1, 24], "900 K": [0.029, 0.29, 2.8, 20]}, "third": {"300 K": [0.0085, 0.087, 1.0, 8.0], "600 K": [0.011, 0.11, 1.1, 7.8], "900 K": [0.01, 0.1, 0.98, 7.2]}}, "undoped_seebeck_coefficient_microvolt_per_K": {"900 K": -455}, "undoped_seebeck_coefficient_with_scattering_by_density_of_states_microvolt_per_K": {"900 K": -779}, "undoped_seebeck_coefficient_by_axis_microvolt_per_K": {"best conducting": {"900 K": -533}, "second": {"900 K": -322}, "third": {"900 K": -484}}, "undoped_conductivity_over_relaxation_time_1e18_per_ohm_m_s": {"900 K": 0.00044}, "undoped_conductivity_over_relaxation_time_by_axis_1e18_per_ohm_m_s": {"best conducting": {"900 K": 0.00063}, "second": {"900 K": 0.00043}, "third": {"900 K": 0.00027}}, "undoped_carriers_of_each_sign_per_cm3": {"900 K": 5100000000000000.0}, "fermi_level_below_the_valence_band_top_eV": {"300 K": [-0.1, -0.03, 0.05, 0.21], "600 K": [-0.25, -0.13, 0.0, 0.19], "900 K": [-0.43, -0.25, -0.07, 0.17]}, "conductivity_mass_in_electron_masses": {"300 K": [0.89, 0.89, 0.92, 1.3], "600 K": [1.0, 1.0, 1.1, 1.4], "900 K": [1.2, 1.2, 1.3, 1.6]}, "seebeck_mass_in_electron_masses": {"300 K": [1.3, 1.3, 1.3, 1.8], "600 K": [1.4, 1.4, 1.5, 1.7], "900 K": [1.5, 1.5, 1.5, 1.6]}, "highest_power_factor_over_relaxation_time_1e10_W_per_m_K2_s": {"300 K": 6.9, "600 K": 20, "900 K": 31}, "doping_at_that_power_factor_per_cm3": {"300 K": 1e+20, "600 K": 5e+20, "900 K": 6e+20}, "seebeck_coefficient_at_that_power_factor_microvolt_per_K": {"300 K": 134, "600 K": 135, "900 K": 158}, "gap_of_these_bands_eV": 1.55}, "ground_state": {"method": "r²SCAN+rVV10", "program": "dft", "energy_above_hull_meV_per_atom": 50, "magnetic_order": "none"}, "notes_on_the_results": {"notes": ["The bands are r²SCAN's, corrected by a fit to HSE06's own levels at 42 k-points. Near the edges the fit misses a point that is left out of it by about 5 meV, on average.", "The bands have a gap of 1.55 eV, against a gap of 1.21 eV in r²SCAN with spin–orbit coupling.", "Within 0.3 eV of their top, the valence bands have maxima at the zone-boundary point k = (1, 0, 0) (one valley) and at a point near k = (0.01, 0.09, 0) (2 valleys, 0.19 eV lower). Here k is in the reciprocal axes of the conventional cell. Valleys with a barrier of under 15 meV between them count as one.", "The undoped values hang on the gap, and the coefficient above all on the assumption that electrons and holes have the same relaxation time. At 900 K they hold only for a perfect crystal, since a real one's defects can outnumber so few carriers. At 900 K the coefficient can be tens of μV/K off, since the sums count no state over 18 kT from the Fermi level. At 300 and 600 K the gap is too wide for the sums to give them.", "The remaining notes are on the crystal's structure and ground state.", "The crystal's relaxation moved far from the starting structure.", "Started from a learned potential's guess instead, DFT relaxes the crystal into another form, with space group C2/m and 26.08 Å³ per atom, which is 12 meV per atom lower.", "The crystal lies 50 meV per atom above another structure of this formula, one from the Materials Project in space group Pnma."]}, "run_times": {"this_property": ["r²SCAN single point, 2 runs (10 atoms): 7 s (36 k-points) and 14 s (144 k-points) on 4 vCPUs (AMD EPYC).", "r²SCAN single point with band energies (10 atoms, 36 k-points, bands at 98 k-points): 6 s on 16 vCPUs (AMD EPYC).", "r²SCAN single point with band energies, 2 runs (10 atoms, 36 k-points): 9 s (bands at 15 k-points) and 12 s (bands at 31 k-points) on 4 vCPUs (AMD EPYC).", "r²SCAN+SOC single point with band energies, 5 runs (10 atoms, 36 k-points): from 7 s (bands at 6 k-points) to 37 s (bands at 135 k-points) on 16 vCPUs (AMD EPYC), summing to 99 s.", "Gaussian-process model of a hybrid's correction to the bands, 3 runs: 1 to 2 s each on 4 vCPUs (Intel Xeon), summing to 4 s.", "HSE06+SOC single point with band energies, 2 runs (10 atoms, 15 k-points, light settings): 82 s (bands at 16 k-points) and 92 s (bands at 20 k-points) on 16 vCPUs (AMD EPYC).", "BoltzTraP2, band interpolation and Boltzmann transport (10 atoms, 8 bands, 286 irreducible k-points): 4 s on 4 vCPUs (Intel Xeon).", "BoltzTraP2, band interpolation and search for valleys (10 atoms, 8 bands, 286 irreducible k-points): 2 s on 4 vCPUs (Intel Xeon).", "Together these used 78 vCPU-minutes."]}}